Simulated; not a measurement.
{"formula": "In4CrCl7", "space_group": "C2/m", "property": "magnetic ordering temperature, exchange couplings and magnons", "method": {"name": "r²SCAN linear response, with a classical Monte Carlo", "program": "The DFT code and UppASD 6.0.2"}, "notes": ["These values belong to the calculated collinear order, which may well not be the real one, and another order would have others.", "The spins are turned slightly, with all the electrons free to relax, and the energy is mapped on E = −Σ J e·e over pairs of unit vectors, so a positive J favours parallel spins.", "The response leaves out the U with which the crystal was relaxed.", "The Curie–Weiss temperature is much rougher than an ordering temperature, and can have the wrong sign where couplings compete.", "A coupling's neighbours are the number of such pairs that an atom of its first site has, on average.", "The remaining notes are on the crystal's structure and ground state.", "r²SCAN+U+rVV10 can choose the wrong magnetic order, or give one to a crystal that really has none."], "caution": "Some of these results are doubtful; see the notes after them.", "values": {"curie_temperature_K": 79, "mean_field_temperature_K": 352, "curie_weiss_temperature_K": 352, "model_keeps_the_order": true, "magnon_bandwidth_meV": 112, "mean_spins_with_what_they_induce_μB": {"Cr": 3.19}, "chief_couplings": [{"pair": "Cr–Cr", "distance_Å": 4.95, "neighbours": 2, "J_meV": 43.4}, {"pair": "Cr–Cr", "distance_Å": 6.83, "neighbours": 2, "J_meV": 3.1}, {"pair": "Cr–Cr", "distance_Å": 8.43, "neighbours": 4, "J_meV": 0.7}, {"pair": "Cr–Cr", "distance_Å": 9.97, "neighbours": 4, "J_meV": 0.12}]}, "structure": {"cell": {"a": 19.324, "b": 4.951, "c": 6.829, "beta": 105.74}, "sites": [["In", "4i", 0.3131, 0, 0.7902], ["In", "4i", 0.4234, 0, 0.3712], ["Cr", "2a", 0, 0, 0], ["Cl", "2b", 0, 0.5, 0], ["Cl", "4i", 0.083, 0, 0.3299], ["Cl", "4i", 0.1014, 0, 0.857], ["Cl", "4i", 0.282, 0, 0.3405]], "relaxed_in": "r²SCAN+U+rVV10 (U = 1 eV on Cr)", "starting_structure": "a calculated one from the Alexandria database"}, "ground_state": {"method": "r²SCAN+U+rVV10", "program": "dft", "energy_above_hull_meV_per_atom": 49, "magnetic_order": "ferromagnetic", "kind_of_order_is_decided_in_this_method": false}, "notes_on_the_results": {"notes": ["An oxide or a halide without a gap is often a false metal, whose couplings can be far from the real crystal's.", "In this calculation it is a metal.", "All of one atom's couplings add up to: Cr +91.1 meV. The model fades them out between 12 and 24 Å, and each sum is of the faded ones, though the chief couplings are given whole.", "In the model this order is stable against every small turn, so no spiral, canting or other order lies lower.", "In one direction its order has next to no stiffness, since its layers or chains are hardly coupled or since couplings cancel, and a lone layer or chain of such spins never quite orders. So the Monte Carlo's figure is only an estimate: the temperature at which the order spreads across the finite sample that was simulated, or across one of its layers. Whether and where the real crystal orders would depend on its anisotropy and on quantum fluctuations, which are left out.", "The magnons are from linear spin-wave theory without anisotropy, and the stiffness D of ħω = Dq² is 50 meV Å², the geometric mean of three principal values that run from 2.8 to 500. That is an exchange stiffness A of 0.20 pJ/m. But the long waves depend too much on distant couplings for that to be given as a value. The higher magnons would be broadened by the electrons' spin flips.", "The response is on a k-mesh of 288 points, with a smearing of 0.1 eV.", "A metal's distant couplings converge slowly. In our test on 142 metals of up to 16 atoms, by the force theorem, a k-mesh 1.5 times as fine, with the couplings faded out by 36 Å, changed the mean-field temperature by a median 1%. It changed those stiffnesses and magnon speeds that we would give as values by a median 3%, and one in ten by over 14%, and it reversed the order's stability against small turns in 9 of the metals.", "The remaining notes are on the crystal's structure and ground state.", "The magnetic order is undecided, since the lowest states are too close to rank with confidence.", "The crystal comes out as a metal with its U, which suits insulators: a U favours moments, and an order of charges or orbitals that would open a gap can be missed."]}, "run_times": {"this_property": ["r²SCAN single point (12 atoms, 48 k-points, spin-polarised, light settings): 33 s on 4 vCPUs (Intel Xeon).", "r²SCAN single point with exchange couplings (12 atoms, 288 k-points, spin-polarised): 11 min on 8 vCPUs (Intel Xeon).", "UppASD, classical Heisenberg Monte Carlo temperature scan with the model's ground state and spin waves (1 spin and 89 couplings per cell, supercells of some thousands of spins): 3.5 min on 2 vCPUs (AMD EPYC).", "UppASD, classical Heisenberg Monte Carlo temperature scan with the model's ground state and spin waves, repeated with runs 16 times as long (1 spin and 89 couplings per cell, supercells of some thousands of spins): 26 min on 4 vCPUs (Intel Xeon).", "Together these used 3.3 vCPU-hours."]}}